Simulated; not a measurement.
{"formula": "BiFeO3", "space_group": "Pnma", "property": "electronic permittivity and Born charges", "method": {"name": "HSE06 perturbation theory, with the ions held, on the structure from r²SCAN+U (U = 2.5 eV on Fe), in its magnetic order", "program": "dft", "known_error": "In our tests of HSE06 on 15 magnetic insulators, beside four in which it gave no value or didn't finish, the electronic permittivity was typically 6% from the measured one, and no crystal's mean error was much over 10%, except in two compounds of Eu, whose values were 20 and 51% too high."}, "notes": ["The indices and the reflectance, at normal incidence, hold well below the gap and above the vibrations, and the polarisability is by Clausius and Mossotti's relation. A single permittivity is a mean over directions, and the single index and the reflectance follow from the mean electronic permittivity. The principal indices are listed lowest first, and the birefringence is their spread.", "Tensors have x along a and y in the plane of a and b, and a Born tensor is that of the atom at its site's listed position, with a row for each direction of the field. An element's sites are numbered in the structure's order.", "The structure's stability wasn't tested in HSE06.", "The values leave out spin–orbit coupling.", "The remaining notes are on the crystal's structure and ground state.", "A real form can lie above another if it is made at high pressure or temperature. DFT can also misrank two forms, as r²SCAN puts rutile above anatase, and hcp Co above bcc.", "In our tests on oxides, the gap in r²SCAN with a U missed measured ones by 0.5 eV on average, and was about as often too wide as too narrow.", "With spin–orbit coupling a gap in r²SCAN+U is usually too narrow, so it needn't be nearer the real one than the gap without.", "r²SCAN+U can choose the wrong magnetic order, or give one to a crystal that really has none."], "caution": "Some of these results are doubtful; see the notes after them.", "values": {"electronic_permittivity": 6.99, "refractive_index": 2.64, "principal_refractive_indices": [2.626, 2.635, 2.668], "birefringence": 0.042, "reflectance_below_the_gap": 0.203, "electronic_polarisability_Å3_per_formula_unit": 9.56, "electronic_permittivity_tensor": [[6.9, 0, 0], [0, 6.95, 0], [0, 0, 7.12]], "born_charges_e": [{"site": "Bi", "mean": 5.13, "tensor": [[5.0, 0, 0.19], [0, 5.13, 0], [0.69, 0, 5.26]]}, {"site": "Fe", "mean": 4.17, "tensor": [[4.26, -0.21, 0.42], [0.05, 4.06, 0.28], [0.03, -0.24, 4.2]]}, {"site": "O1", "mean": -3.02, "tensor": [[-2.58, 0, -0.68], [0, -3.22, 0], [-0.63, 0, -3.27]]}, {"site": "O2", "mean": -3.14, "tensor": [[-3.34, 0.24, 0.12], [0.3, -2.99, -0.07], [0.11, -0.13, -3.09]]}]}, "measured": ["Measured on BiFeO3 (rhombohedral perovskite, R3c): refractive index 2.6 (at 445 nm, 298 K, approximate peak value, sol-gel film on Si, trace Bi2Fe4O9, spectroscopic ellipsometry).", "Measured on BiFeO3 (R3c): refractive index 2.6 (film, at 635 nm, transmission).", "Measured on FeBiO3 (R3c): size of the birefringence 0.34 (at 550 nm, optically negative, 297 K, retardation measured on an oblique cut)."], "structure": {"cell": {"a": 5.663, "b": 7.81, "c": 5.437}, "sites": [["Bi", "4c", 0.0484, 0.25, 0.4916], ["Fe", "4a", 0, 0, 0], ["O", "4c", 0.4719, 0.25, 0.5961], ["O", "8d", 0.1989, 0.5462, 0.6946]], "relaxed_in": "r²SCAN+U (U = 2.5 eV on Fe)", "starting_structure": "a calculated one from the Materials Project"}, "ground_state": {"method": "r²SCAN+U", "program": "dft", "energy_above_hull_meV_per_atom": 23, "magnetic_order": "antiferromagnetic"}, "notes_on_the_results": {"notes": ["The field's k-mesh was a little too coarse. So HSE06's response is corrected by half of the change that PBEsol+U shows from that mesh to a converged one, since HSE06's electronic permittivity changed by about that share in our tests. Uncorrected, the mean electronic permittivity is 6.86.", "The remaining notes are on the crystal's structure and ground state.", "Another structure of this formula, a measured one (COD 2102909) in space group R3c, lies 19 meV per atom below the crystal."]}, "run_times": {"this_property": ["HSE06 single point (20 atoms, 24 k-points, spin-polarised): 4.4 min on 16 vCPUs (AMD EPYC).", "HSE06 DFPT permittivity and Born charges with their ground state (20 atoms, 24 k-points, spin-polarised): 16 min on 32 vCPUs (AMD EPYC).", "PBEsol+U single point (20 atoms, 36 k-points, spin-polarised): 9 s on 4 vCPUs (AMD EPYC).", "PBEsol+U single point (20 atoms, 180 k-points, spin-polarised): 19 s on 16 vCPUs (AMD EPYC).", "PBEsol+U single point with band energies, 3 runs (20 atoms, 180 k-points, spin-polarised): from 22 s (bands at 17 k-points) to 30 s (bands at 50 k-points) on 16 vCPUs (AMD EPYC), summing to 79 s.", "PBEsol+U DFPT permittivity and Born charges with their ground state, 2 runs (20 atoms, spin-polarised): 96 s (24 k-points) and 6.0 min (72 k-points, 384-point k-mesh for the field's response in a reduced basis) on 16 vCPUs (AMD EPYC).", "Together these used 12 vCPU-hours."]}}